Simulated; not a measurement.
{"formula": "Y6MgRh2", "space_group": "Immm", "property": "electric field gradients and quadrupole couplings", "method": {"name": "r²SCAN", "program": "dft", "known_error": "In our tests on 74 crystals, 83 quadrupole couplings of various elements lay typically 10% from the measured ones, and within 25% four times in five, though small ones can be far off."}, "notes": ["The gradients are for atoms at rest. Vzz is the tensor's principal value of largest size. A coupling is the size of eQVzz/h, for the isotope's tabulated quadrupole moment Q (Stone, IAEA, INDC(NDS)-0833, 2021). A site's number counts its element's sites in the structure's order."], "caution": "Some of these results are doubtful; see the notes after them.", "values": {"sites": {"Y1": {"Vzz_1e21_V_per_m2": 3.26, "asymmetry": 0.56}, "Y2": {"Vzz_1e21_V_per_m2": -1.99, "asymmetry": 0.57}, "Y3": {"Vzz_1e21_V_per_m2": -6.73, "asymmetry": 0.0}, "Mg1": {"Vzz_1e21_V_per_m2": 0.52, "asymmetry": 0.94, "Vzz_axis": "along c", "isotope": "25Mg", "quadrupole_coupling_size_MHz": 2.51, "highest_NQR_line_MHz": 0.671}, "Mg2": {"Vzz_1e21_V_per_m2": -0.47, "asymmetry": 0.49, "Vzz_axis": "along c", "isotope": "25Mg", "quadrupole_coupling_size_MHz": 2.26, "highest_NQR_line_MHz": 0.649}, "Rh1": {"Vzz_1e21_V_per_m2": 12.3, "asymmetry": 0.02}, "Rh2": {"Vzz_1e21_V_per_m2": 6.59, "asymmetry": 0.51}}}, "structure": {"cell": {"a": 9.454, "b": 9.676, "c": 10.439}, "sites": [["Y", "8l", 0, 0.2002, 0.2359], ["Y", "8m", 0.3098, 0, 0.3245], ["Y", "8n", 0.287, 0.1809, 0], ["Mg", "2a", 0, 0, 0], ["Mg", "2c", 0.5, 0.5, 0], ["Rh", "4g", 0, 0.3279, 0], ["Rh", "4j", 0.5, 0, 0.1287]], "relaxed_in": "r²SCAN", "starting_structure": "a calculated one from the Alexandria database"}, "ground_state": {"method": "r²SCAN", "program": "dft", "energy_above_hull_meV_per_atom": 19, "magnetic_order": "none"}, "notes_on_the_results": {"notes": ["At Y1, Y2, Y3, Rh1 and Rh2, a coarser mesh of k-points may change the gradient by up to a quarter, or by 0.04 × 10²¹ V/m² where it is small.", "Where the asymmetry is near 1, Vzz's sign and axis say little."]}, "run_times": {"this_property": ["r²SCAN single point with electric field gradients, 2 runs (18 atoms): 15 s (192 k-points) and 25 s (384 k-points) on 16 vCPUs (AMD EPYC)."]}}